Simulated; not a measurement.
{"formula": "NaBa4Sb3O12", "space_group": "Im-3m", "property": "point defect", "of": {"defect": "Ba vacancy"}, "method": {"name": "HSE06 supercell at one k-point, with the atoms held where r²SCAN left them after a search in PBEsol, and corrected for its size", "program": "VASP 6.6.1, with our DFT code for the band gap and the permittivities, and pydefect 0.10.1 for the correction", "known_error": "This sort of defect wasn't checked systematically, but donors' levels deeper than 0.1 eV were 0.3 eV from measured ones on average, and anion vacancies' 0.5 eV; it binds localised holes less deeply than our study in r²SCAN, by up to 2 eV in the widest gaps."}, "notes": ["VASP then ran HSE06 on four of the defect's structures and on the perfect cell, with the atoms held. Those are the states that were stable in r²SCAN or might become so, and the hybrid hasn't tested any other charge. The valence-band top is the perfect cell's highest level, moved by r²SCAN's step from its k-point to the true top, and the gap of 3.6 eV is HSE06's by our DFT code. These values leave out spin–orbit coupling, which hardly changes the ground state's gap.", "At a charge of 0 or above, the vacancy's holes can bond the anions around it in many ways. So further starting structures brought those anions together, or moved one towards the empty site. The most promising new structures, if any, were also relaxed in r²SCAN, and count where it finds them clearly lower. A still lower one isn't ruled out.", "Only the nearest neighbours are listed, so longer bonds may be left out.", "The remaining notes are on the crystal's structure and ground state.", "The gap in r²SCAN is typically 20 to 30% too narrow, by our tests."], "caution": "Some of these results are doubtful; see the notes after them.", "structure": {"cell": {"a": 8.3}, "sites": [["Na", "2a", 0, 0, 0], ["Ba", "8c", 0.25, 0.25, 0.25], ["Sb", "6b", 0, 0.5, 0.5], ["O", "12d", 0.25, 0, 0.5], ["O", "12e", 0.2724, 0, 0]], "relaxed_in": "r²SCAN", "starting_structure": "a measured one from the Crystallography Open Database"}, "values": {"host_band_gap_eV": 3.58, "stable_charges": [2, 0, -1, -2], "further_charges_may_be_stable": true, "transition_levels": [{"charges": "+2/0", "above_valence_band_eV": 0.54, "below_conduction_band_eV": 3.04}, {"charges": "0/-1", "above_valence_band_eV": 0.6, "below_conduction_band_eV": 2.98}, {"charges": "-1/-2", "above_valence_band_eV": 0.63, "below_conduction_band_eV": 2.95}]}, "ground_state": {"method": "r²SCAN", "program": "our DFT code", "energy_above_hull_meV_per_atom": 0, "magnetic_order": "none"}, "notes_on_the_results": {"notes": ["Charges from +2 to −2 were calculated, in a supercell of 80 atoms whose images lie 11.7 Å apart. There, at one mean-value k-point, away from Γ, VASP relaxed 33 defect structures with PBEsol, and then, with r²SCAN, the best at each charge that the defect held. A relaxation stops, often at its first step in the second functional, once it is predicted to gain under 4 meV more in the first or 8 meV in the second, and that gain is counted. One that runs out of steps may have up to 50 meV left. The size correction (after Kumagai and Oba) uses a static permittivity of 23.", "As the Fermi level rises through the gap, the defect's charge goes from +2 to 0, then −1, then −2. (+2/0) lies 0.54 eV above the valence-band top and 3.04 eV below the conduction-band bottom. It takes more than one electron at once, and there the charge +1 lies at most 0.54 eV higher (which is what a free hole adds to the charge of 0), so the size of any negative U isn't known. (0/−1) lies 0.60 eV above the valence-band top and 2.98 eV below the conduction-band bottom. (−1/−2) lies 0.63 eV above the valence-band top and 2.95 eV below the conduction-band bottom.", "Counting from the valence-band top, the study from r²SCAN's energies, in the same gap, has (+2/−1) unsettled at 0.29 eV; (−1/−2) at 0.97 eV. That study's energy at a charge of −1 isn't plain r²SCAN's, whose self-interaction tends to spread a carrier. The trapped hole's energy is taken from its orbital, as calculated in the same structure without that carrier.", "At a charge of −2, its 12 nearest O (at first 2.94 Å away) move about 0.1 Å outwards. At a charge of −1, with one unpaired electron and 76% of the atoms' spin on one O, its 12 nearest O (at first 2.94 Å away) move about 0.1 Å outwards. At a charge of 0, one O atom nearby moves 1.5 Å, and then has 1 O at 1.53 Å. At a charge of +2, one O atom nearby moves 2.2 Å towards the site, and then has 2 O at 1.46 Å.", "At a charge of +2, HSE06 leaves a force of 1.1 eV/Å, net of any in the perfect cell, on an atom, so that state might gain up to some tenths of an eV by relaxing. With self-interaction taken out, the study in r²SCAN traps a hole 0.97 eV from the valence-band top, at a charge of −1. Methods can differ by half an eV or more on such a carrier, even on one structure.", "The charge −1 is stable by only 0.02 eV, which is within this method's error, so it may not be stable at all. In the study in r²SCAN, the last hole at a charge of +2 is bound hardly more deeply, if at all, than one that traps itself in the perfect crystal, which gains 0.47 eV with its self-interaction avoided. So it may belong or pass to the host, and that charge may not be stable. HSE06 often makes so wide a gap too narrow, by a few tenths of an eV or, in the widest, by over 2 eV, so levels may lie further from one edge or both than is given, and one just inside the true gap may be missed."]}, "run_times": {"this_property": ["Our DFT code, r²SCAN single point (20 atoms, 32 k-points): 13 s on 4 vCPUs (Intel Xeon).", "Our DFT code, HSE06 single point (20 atoms, 32 k-points): 36 s on 16 vCPUs (Intel Xeon).", "Our DFT code, r²SCAN single point with band energies (20 atoms, 4×4×4 k-mesh, bands at 4 k-points): 13 s on 4 vCPUs (Intel Xeon).", "Our DFT code, r²SCAN DFPT Γ-point phonons, permittivity and Born charges with their ground state (20 atoms, 4×4×4 k-mesh, further k-points of its own for the field's response): 60 s on 16 vCPUs (Intel Xeon).", "pydefect, finite-size charge corrections, 41 runs: 1 to 4 s each on 4 vCPUs, summing to 89 s.", "Its runs, timed or not, include those on the perfect crystal, and the semilocal search for the defect's structures."]}}